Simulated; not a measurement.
{"formula": "Ba5Mg", "space_group": "C2/m", "property": "relaxed structure and formation energy", "method": {"name": "r²SCAN", "program": "dft", "known_error": "On alloys and other crystals with few anions or none in our tests, it missed measured formation enthalpies by 0.05 eV per atom and volumes by 1.5% on average. Its competing phases and elements may have used any of our builds. Put on one zero, their energies agreed within 0.13 meV per atom in nine of ten, but about one magnetic run in fifty ended in another state."}, "notes": ["A learned potential took the relaxation's first steps, and DFT finished it. No distortion of lower symmetry was looked for, except any that an order of spins or orbitals brings, so the crystal may be unstable against one.", "The hull is built from a list of measured and predicted phases of these elements, in the same method. Most of those were relaxed by a learned potential and then loosely by DFT, which in a few left the potential's cell as it was.", "The states at the Fermi level are averaged over about 0.1 eV.", "A label such as Ba1 counts that element's sites, in the structure's order.", "The formation energy is relative to bcc Ba and hcp Mg."], "caution": "Some of these results are doubtful; see the notes after them.", "values": {"formation_energy_eV_per_atom": -0.018, "energy_above_hull_meV_per_atom": 7, "cohesive_energy_eV_per_atom": 2.0, "band_gap_eV": 0.0, "states_at_fermi_level_per_eV_per_atom": 0.94, "unenhanced_sommerfeld_coefficient_mJ_per_K2_per_mol_of_atoms": 2.22, "density_g_per_cm3": 3.34, "volume_Å3_per_atom": 58.93, "magnetic_order": "antiferromagnetic", "kind_of_order_is_decided_in_this_method": true, "net_moment_μB_per_formula_unit": 0.0, "dimensions_of_bonding": 3, "is_polar": false, "nearest_neighbours_Å": {"Ba–Mg": 3.76, "Ba–Ba": 4.25}, "neighbours": {"Ba1": "12 Ba at 4.35 to 4.79 Å", "Ba2": "2 Mg at 3.87 Å and 11 Ba at 4.25 to 4.97 Å", "Ba3": "2 Mg at 3.76 Å (74° apart) and 10 Ba at 4.25 to 4.65 Å", "Mg": "8 Ba (4 at 3.76 and 4 at 3.87 Å) [cube]"}, "lowest_mixture_of_other_formulas": [{"formula": "Ba", "share_of_atoms": 0.75}, {"formula": "BaMg2", "space_group": "P6_3/mmc", "share_of_atoms": 0.25, "formation_energy_eV_per_atom": -0.097, "structure_is_from": "the Materials Project"}], "energy_above_that_mixture_meV_per_atom": 7}, "structure": {"cell": {"a": 15.493, "b": 4.545, "c": 10.941, "beta": 113.39}, "sites": [["Ba", "2a", 0, 0, 0], ["Ba", "4i", 0.3363, 0, 0.2167], ["Ba", "4i", 0.365, 0, 0.6336], ["Mg", "2c", 0, 0, 0.5]], "relaxed_in": "r²SCAN", "before_relaxation": {"source": "a calculated one, made by putting other elements into a structure from the Materials Project or the Crystallography Open Database and relaxing it with the learned potential PET-OMat", "space_group": "C2/m", "cell": {"a": 15.219, "b": 4.494, "c": 10.672, "beta": 111.93}, "sites": [["Ba", "2a", 0, 0, 0], ["Ba", "4i", 0.3343, 0, 0.2105], ["Ba", "4i", 0.3636, 0, 0.6362], ["Mg", "2c", 0, 0, 0.5]]}}, "notes_on_the_results": {"notes": ["Another structure of this formula, one from Alexandria in space group P4/mmm, lies 2 meV per atom above the crystal, which counts as a tie, and has nearly the same volume.", "Only some starts reach its moments, and DFT often gives such a metal moments that the real one lacks, so this one's may not be real.", "Against the structure on which the magnetic orders were first compared, the lowest one's relaxation strains the crystal by up to 3.2% and shifts atoms by up to 0.07 Å."]}, "run_times": {"relaxation_and_ground_state": ["r²SCAN single point, 14 runs: from 5 s (6 atoms, 108 k-points, light settings) to 7.8 min (12 atoms, 60 k-points, spin-polarised, light settings) on 4 vCPUs, summing to 18 min.", "r²SCAN single point (12 atoms, 54 k-points, spin-polarised, light settings): 14 s on 16 vCPUs (AMD EPYC).", "r²SCAN single point, 2 runs (spin-polarised, light settings): 4 s (12 atoms, 64 k-points) and 6 s (24 atoms, 36 k-points) on one H100 GPU.", "r²SCAN relaxation, 5 runs (spin-polarised): from 5 s (12 atoms, 60 k-points, 6 steps) to 6 s (6 atoms, 288 k-points, 6 steps) on one H100 GPU, summing to 27 s.", "r²SCAN relaxation, 3 runs: from 33 s (6 atoms, 288 k-points, 4 steps) to 1.8 min (12 atoms, 60 k-points, spin-polarised, 6 steps) on 4 vCPUs, summing to 3.0 min.", "r²SCAN relaxation, 2 runs (spin-polarised): 30 s (6 atoms, 120 k-points, 7 steps) and 56 s (12 atoms, 144 k-points, 2 steps) on 16 vCPUs.", "r²SCAN single point with band energies (12 atoms, 144 k-points, bands at 146 k-points, spin-polarised): 1.9 min on 16 vCPUs (AMD EPYC).", "Together these used 2.4 vCPU-hours and 37 s of an H100."]}}